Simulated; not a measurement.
{"formula": "Sm2Mn3Sb4S12", "space_group": "P-1", "property": "the band gap in the modified Becke–Johnson potential, a semilocal stand-in for a hybrid", "method": {"name": "the mBJ potential, starting from the crystal as relaxed in r²SCAN", "program": "VASP 6.6.1", "run_in": "mBJ", "in_general": "Tran and Blaha's potential (2009) is made for gaps. It is self-consistent on the ground state's structure and magnetic order, without spin–orbit coupling. In our tests against measured gaps, it erred by 0.2 eV without bias for 29 common s–p semiconductors, where r²SCAN was 0.55 too low. mBJ averaged 0.7 too low for wide-gap insulators, 0.4 for empty d shells and 1.3 for copper(I). Open d shells can be far off. VASP gives the potential and its levels, and our own scripts find the band edges.", "caveats": ["The authors of mBJ fitted its two parameters to the measured band gaps of 23 solids, and this crystal may have been among them.", "Our PAW files hold the 4f electrons of Sm in the core, as those of a trivalent ion, so its 4f moments and levels are left out unless a method treats that shell by name."]}, "structure": {"cell": {"a": 3.877, "b": 10.202, "c": 12.133, "alpha": 93.6, "beta": 98.51, "gamma": 100.7}, "sites": [["Sm", "2i", 0.1135, 0.3455, 0.8622], ["Mn", "1a", 0, 0, 0], ["Mn", "2i", 0.2229, 0.9937, 0.3822], ["Sb", "2i", 0.2829, 0.7349, 0.8201], ["Sb", "2i", 0.493, 0.3351, 0.5523], ["S", "2i", 0.0832, 0.4712, 0.6526], ["S", "2i", 0.1373, 0.0857, 0.1964], ["S", "2i", 0.187, 0.862, 0.544], ["S", "2i", 0.2677, 0.443, 0.1018], ["S", "2i", 0.4174, 0.8187, 0.024], ["S", "2i", 0.478, 0.1967, 0.7123]], "relaxed_in": "r²SCAN", "starting_structure": "a measured one from the Crystallography Open Database"}, "values": {"band_gap_in_mBJ_in_eV": 1.38, "excess_of_the_least_direct_gap_over_the_band_gap_in_mBJ_in_eV": 0.18}, "notes_on_the_results": {"notes": ["Band gap in mBJ, by VASP, on the structure and in the magnetic order that r²SCAN gave: 1.38 eV, indirect. The least direct gap is 1.56 eV. That is in the zone of the magnetic cell, which is twice as large as the crystal's primitive cell and folds its bands.", "The potential's strength c, which follows from the cell's mean of |∇ρ|/ρ, is 1.24. Becke and Johnson's own potential has c = 1.", "Band gap in r²SCAN itself, by our DFT code in the ground state: 1.19 eV, indirect.", "Moments within atomic spheres in mBJ: Mn 4.23 μB (r²SCAN has 4.23)."]}, "run_times": {"this_calculation": ["VASP, mBJ ground state and band-edge search, including its r²SCAN start (42 atoms, 12 k-points, spin-polarised): 6.6 h on 16 vCPUs (AMD EPYC)."]}}